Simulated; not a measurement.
{"formula": "Nb6Mn5Fe", "space_group": "Immm", "property": "Bader charges", "method": {"name": "r²SCAN, with Bader's analysis of the density", "program": "our DFT code", "known_error": "In our tests on over 100 crystals, our DFT code's and VASP's mean charges of an element differed by 0.01 e in the median, and by about 0.3 e at most, in perchlorates, where our DFT code's match a calculation with all the electrons."}, "notes": ["A Bader charge is not an oxidation state: in a salt it's usually smaller, and in an alloy it also counts how the atoms share the space.", "Our own script averages the atoms' charges, and gives any maximum of the density on a bond between two like atoms of a non-metal or metalloid to those atoms.", "Electrons between the atoms, as in an electride, count as an atom's unless the density has a maximum there.", "The remaining notes are on the crystal's structure and ground state.", "r²SCAN puts the magnetic metals Cr, Fe and Co too low in energy beside many of their compounds, so one that has been made can seem unstable, most of all where that element is among its competing phases.", "r²SCAN can give a metal moments that are too large, or that the real one lacks, and can choose the wrong order."], "values": {"mean_charges_e": {"Nb": 0.73, "Mn": -0.73, "Fe": -0.74}, "mean_basin_volumes_Å3": {"Nb": 14.3, "Mn": 14.2, "Fe": 14.1}}, "structure": {"cell": {"a": 4.32, "b": 6.108, "c": 12.962}, "sites": [["Nb", "4g", 0, 0.2487, 0], ["Nb", "8l", 0, 0.2506, 0.3328], ["Mn", "2b", 0, 0.5, 0.5], ["Mn", "4i", 0, 0, 0.1669], ["Mn", "4j", 0.5, 0, 0.3334], ["Fe", "2c", 0.5, 0.5, 0]], "relaxed_in": "r²SCAN", "starting_structure": "a calculated one from the Alexandria database"}, "ground_state": {"method": "r²SCAN", "program": "our DFT code", "energy_above_hull_meV_per_atom": 82, "magnetic_order": "antiferromagnetic"}, "run_times": {"this_property": ["Our DFT code, r²SCAN single point with Bader charges (24 atoms, 288 k-points, spin-polarised): 2.7 min on 16 vCPUs (AMD EPYC)."]}}